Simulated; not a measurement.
{"formula": "BaLaCo4P4", "space_group": "P4/mmm", "property": "magnetic ground state among collinear orders", "method": {"name": "r²SCAN", "program": "dft", "known_error": "On metals of V to Ni other than oxides and halides in our tests, it told rightly whether a magnet has a net moment or is an antiferromagnet in 82 of 96, made strong magnets' net moments 14% too large on average, and gave moments to 13 of 22 that have no magnetic order. Its competing phases and elements may have used any of our builds. Put on one zero, their energies agreed within 0.13 meV per atom in nine of ten, but about one magnetic run in fifty ended in another state."}, "notes": ["The moments are spins alone, and a site's is that within a sphere whose radius is about 0.4 of its atom's shortest bond.", "r²SCAN puts the magnetic metals Cr, Fe and Co too low in energy beside many of their compounds, so one that has been made can seem unstable, most of all where that element is among its competing phases.", "Plain r²SCAN's moments in the antiferromagnetic metals that we tested were about right where the measured ones are large, but 1 to 2 μB too high where those are about 2 μB or less. Plain r²SCAN also gives moments, small or large, to many metals that have no magnetic order."], "caution": "Some of these results are doubtful; see the notes after them.", "values": {"magnetic_order": "antiferromagnetic", "kind_of_order_is_decided_in_this_method": false, "net_moment_μB_per_formula_unit": 0.0, "site_moments_μB": {"La": [0.13, -0.13], "Co": [0.69, -0.69]}, "list_of_orders": [{"order": "the ground state's order (spins opposed in none of the Co–Co pairs at 2.69 Å, none at 5.53 Å, none at 6.15 Å and all at 6.17 Å)", "energy_meV_per_magnetic_atom": -2.1}, {"order": "parallel spins", "energy_meV_per_magnetic_atom": 0}, {"order": "spins opposed in none of the Co–Co pairs at 2.69 Å, all at 5.53 Å, all at 6.15 Å and all at 6.17 Å", "energy_meV_per_magnetic_atom": 13.7}, {"order": "spins opposed in none of the Co–Co pairs at 2.69 Å, all at 5.53 Å, all at 6.15 Å and none at 6.17 Å", "energy_meV_per_magnetic_atom": 14.2}]}, "structure": {"cell": {"a": 3.805, "c": 11.701}, "sites": [["Ba", "1a", 0, 0, 0], ["La", "1d", 0.5, 0.5, 0.5], ["Co", "4i", 0, 0.5, 0.2637], ["P", "2g", 0, 0, 0.3576], ["P", "2h", 0.5, 0.5, 0.1693]], "relaxed_in": "r²SCAN", "starting_structure": "a calculated one, made by putting other elements into a structure from the Materials Project or the Crystallography Open Database and relaxing it with the learned potential PET-OMat"}, "ground_state": {"method": "r²SCAN", "program": "dft", "energy_above_hull_meV_per_atom": 6}, "notes_on_the_results": {"notes": ["By their coarse meshes of k-points, the list's energies can be several meV off.", "The magnetic order is undecided, since the lowest states are too close to rank with confidence. One of them has a net moment of 3.0 μB per formula unit, and the values are for another. Spins are parallel out to 6.15 Å, and opposed in all of the Co–Co pairs at 6.17 Å and in none at 6.71 Å. The spins form (001) layers 5.5 to 6.2 Å apart, two up and two down.", "This is the lowest state found from 15 collinear starts. The list's distances and energies, per Co, are from rougher runs with fewer k-points, on the structure relaxed from parallel spins. With the full k-points, and relaxed only where that promised a gain, this state lies 0.5 meV per Co below parallel spins. Relaxing this order promised next to no gain, so its structure is the one to which the parallel start relaxed. The list leaves out further states, from +41 up."]}}